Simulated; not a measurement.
{"film": "amorphous In–Ga–Zn oxide (In:Ga:Zn = 4:2:3)", "defect": "one H in an oxygen vacancy", "method": "Plane-wave PAW DFT in VASP 6.6.1, with the potentials In_d, Ga_d_GW, Zn, O and H, at 450 eV, in a periodic amorphous cell of about 72 metal atoms, made self-consistent at the one k-point (¼, ¼, ¼). Each run begins with a rough one in PBEsol, which in a charged cell gives a BRMIX warning, as it starts from neutral atoms. Every run is a single point at a structure that r²SCAN relaxed in our DFT code, in a cell that a learned potential had quenched. A defect's structure is a minimum from a search about one site. It needn't be the lowest there, nor its charge the stable one. The cell has one defect for about 100 O, and a uniform background cancels any charge. Its O are matched to the perfect film's by the least movement, which also names any vacant site, and a distance from the defect is from the nearest of that site and its H. r²SCAN and LAK are meta-GGAs, and HSE06 is a screened hybrid. A quadrupole coupling, as NMR sees it, is C_Q = eQV_zz/h, where V_zz is the largest principal value in size of the electric field gradient at the nucleus, with the atoms at rest and no spin. η is that tensor's asymmetry, from 0 to 1, and near 1 the sign of C_Q means little. Q is 2.85783 for ²H, −25.58 for ¹⁷O, 772 for ¹¹⁵In, 107 for ⁷¹Ga and 122 for ⁶⁷Zn, in mb (Pyykkö, Mol. Phys. 116, 1328, 2018), the last good to 8%. The cores are frozen, so their polarisation is left out. The atoms described are any H, any hydroxyl's O, the nearest metal to any H on metal and, where electrons are trapped, the nearby metal or pair of metals whose spheres gain most s electrons in r²SCAN. Beside an H, those must also match the metals that hold the electrons in our DFT code. If that leaves no O or no metal, the most changed one is added, which is that within 4 Å whose 1s level the defect moves most, up or down. In, Ga and Zn count as bonded to O within 2.65, 2.35 and 2.5 Å, and to H within 2.45, 2.2 and 2.25, and H to O within 1.3.", "film's_making": "The film is modelled by 6 cubic, periodic and stoichiometric cells of 168 atoms, with no surface and no hydrogen of their own. A learned potential cooled each from a melt, at 10 K/ps from 1,900 to 700 K, at no pressure. 2 more of this film's cells were dropped for beginning to crystallise. r²SCAN relaxed the cells to zero pressure, though a cube keeps a shear stress of about 1 GPa, and aged them: it put a vacancy (neutral, and +2) or a proton at each O, or a hydride beside each metal atom, relaxed, undid that and relaxed again, and kept any form that was over 0.04 eV lower with no O–O or metal–metal bond. A wider search can still find lower ones. A sputtered or ALD film isn't made so, and its structure may differ.", "known_errors": "Against PySCF's r²SCAN with all electrons in 11 small molecules, the gradients at In, Ga and Zn were on average 10 to 12% too small with the usual potentials, and 2 to 4% with semicore ones, which free the next s and p shells. With either they were about 4% too small at O, and 3% too large at H. In four cells of amorphous InGaZnO₄, semicore potentials raised In's by 10%, Ga's by 9% and Zn's by 4%. No value here is corrected for that. In five defects' cells with the usual potentials, a cutoff of 600 eV or four k-points moved an element's in r²SCAN by under 1% on average. No larger cell was tried, and no second code has repeated a film.", "lab_check": "Against seven measured couplings of Zn, Ga and O in crystalline oxides and hydroxides, r²SCAN's median miss was 20%, which misses our bar of 15%, LAK's 20% and HSE06's 18%. r²SCAN's were 20 to 26% too small at three Ga, 43% at the one Zn, and up to 17% too large at three O. With semicore potentials, which we tried afterwards, its median miss was 18%. We found none at In or H, or in a film.", "series": "Quadrupole couplings: single H atoms in oxygen vacancies in amorphous In–Ga–Zn oxide (In:Ga:Zn = 4:2:3)", "cell": {"name": "cell 3, site 76", "atoms_with_no_defect": "In32 Ga16 Zn24 O96", "side_Å": 13.0, "film's_density_g/cm³": 6.04}, "charge": "−1", "hydrogen_is": "H on metal", "metals_about_the_vacant_site_in_the_perfect_film": "In3", "atoms_within_4_Å_of_the_defect_or_described_below,_by_their_numbers_in_this_cell,_xyz_in_Å": "the vacant site: 0.31 -2.51 1.13; H 167: 0.00 0.00 0.00; Ga 34: 0.32 1.36 1.03; Zn 51: 0.49 0.37 -1.64; In 16: -1.42 -1.85 1.00; In 27: 0.85 -1.40 2.72; O 140: 1.05 -4.47 -0.10; O 101: 1.56 1.93 -0.33; In 0: 1.74 -2.70 -0.94; O 78: -1.49 0.81 -2.07; O 87: 0.73 -1.46 -2.22; O 119: 1.76 0.45 2.08; O 93: -0.67 0.81 2.58; O 137: -1.30 2.41 0.57; O 156: -1.73 -2.96 -0.75; O 115: -2.80 -0.32 0.69; O 150: 3.15 -1.86 0.39; O 77: 2.51 -2.66 3.21; In 29: -1.05 -4.36 3.17; O 127: -2.39 -2.86 2.64; In 26: -0.90 -4.82 -0.70; Ga 40: -2.00 2.31 -1.15; O 99: 0.80 -5.28 3.02; O 80: -1.52 -5.43 1.27; Zn 50: 3.69 -3.18 1.70; In 30: 3.30 1.01 0.80; O 74: 0.23 -3.24 4.59; O 152: 1.18 1.36 -3.15; In 18: -2.71 1.03 2.28; In 10: 1.48 -6.15 1.23; O 111: 0.79 3.01 2.28; Ga 39: -2.58 -0.35 -2.94; Ga 46: 1.93 -3.96 4.43", "about_this_form": ["A wider search in r²SCAN has since found a lower form at this site and charge.", "The perfect film here is a lower form of the cell, to which the search for this defect led.", "Its H is bonded as at charge +1, and metals nearby trap the two further electrons. Except in Ga-rich films with no In, such forms nearly always lie over their site's form at +1 in HSE06, even with the Fermi level at the conduction edge."], "nuclei": [{"nucleus": "²H of atom 167", "is": "an H on metal", "neighbours_(and_how_many_O_each_metal_has)": "Ga at 1.73 Å (5 O), Zn at 1.75 Å (4 O); nearest O at 2.50 and 2.67 Å", "C_Q_MHz": {"r²SCAN": -0.039, "LAK": -0.041, "HSE06": -0.041}, "η": {"r²SCAN": 0.96, "LAK": 0.96, "HSE06": 0.96}}, {"nucleus": "¹⁷O of atom 101", "is": "the most changed O within 4 Å", "neighbours_(and_how_many_O_each_metal_has)": "Ga at 1.93 Å (5 O), In at 2.12 Å (6 O), In at 2.27 Å (5 O), Zn at 2.31 Å (4 O)", "from_the_defect_Å": 2.5, "in_the_perfect_film": "Ga at 1.87 Å (5 O), Zn at 2.05 Å (4 O), In at 2.34 Å (6 O), In at 2.41 Å (6 O)", "moved_from_there_Å": 0.44, "in_the_perfect_film_in_r²SCAN": {"C_Q_MHz": -2.66, "η": 0.63}, "C_Q_MHz": {"r²SCAN": -2.4, "LAK": -2.25, "HSE06": -2.54}, "η": {"r²SCAN": 0.86, "LAK": 0.92, "HSE06": 0.84}}, {"nucleus": "⁷¹Ga of atom 34", "is": "the nearest metal to an H on metal", "neighbours": "O at 1.91, 1.93, 1.98, 2.00 and 2.13 Å; H at 1.73 Å; nearest metal Ga at 2.72 Å", "from_the_defect_Å": 1.73, "in_the_perfect_film": "O at 1.85, 1.87, 1.88, 2.00 and 2.04 Å; nearest metal Ga at 2.80 Å", "moved_from_there_Å": 0.21, "in_the_perfect_film_in_r²SCAN": {"C_Q_MHz": -15.5, "η": 0.63}, "C_Q_MHz": {"r²SCAN": -15.3, "LAK": -15.4, "HSE06": -15.9}, "η": {"r²SCAN": 0.37, "LAK": 0.34, "HSE06": 0.35}}, {"nucleus": "¹¹⁵In of atom 27", "is": "a metal with a share of the trapped electrons", "neighbours": "O at 2.15, 2.16 and 2.20 Å; nearest metal In at 2.88 Å", "from_the_defect_Å": 2.01, "in_the_perfect_film": "O at 2.11, 2.16, 2.16, 2.18, 2.34 and 2.36 Å; nearest metal Ga at 3.14 Å", "moved_from_there_Å": 0.12, "s_electrons_gained_in_r²SCAN": 0.14, "in_the_perfect_film_in_r²SCAN": {"C_Q_MHz": 208, "η": 0.67}, "C_Q_MHz": {"r²SCAN": -243, "LAK": -260, "HSE06": -256}, "η": {"r²SCAN": 0.9, "LAK": 0.83, "HSE06": 0.9}}, {"nucleus": "¹¹⁵In of atom 16", "is": "a metal with a share of the trapped electrons", "neighbours": "O at 2.09, 2.10 and 2.15 Å; nearest metal In at 2.88 Å", "from_the_defect_Å": 1.86, "in_the_perfect_film": "O at 2.05, 2.08, 2.10, 2.12 and 2.25 Å; nearest metal In at 3.28 Å", "moved_from_there_Å": 0.32, "s_electrons_gained_in_r²SCAN": 0.11, "in_the_perfect_film_in_r²SCAN": {"C_Q_MHz": 224, "η": 0.69}, "C_Q_MHz": {"r²SCAN": -188, "LAK": -203, "HSE06": -201}, "η": {"r²SCAN": 0.66, "LAK": 0.6, "HSE06": 0.65}}], "other_atoms_within_4_Å": {"columns": "the atom (and its neighbours), its distance from the defect in Å, C_Q in MHz in the perfect film in r²SCAN, the same here in r²SCAN, LAK and HSE06, and η here in r²SCAN", "rows": ["Zn 51 (4 O and 1 H, was 4 O) 1.75 -22.6 20.2 20.7 20.8 0.67", "O 140 (In3) 2.43 5.88 5.96 5.48 6.27 0.78", "In 0 (4 O, was 5 O) 2.52 -122 255 250 271 0.43", "O 78 (Ga2Zn) 2.67 5.74 5.55 5.14 5.75 0.84", "O 87 (InZn2) 2.76 5.60 5.72 5.34 5.91 0.88", "O 119 (In2Ga2) 2.76 -2.06 -2.26 -2.05 -2.46 0.61", "O 93 (InGa2, was In3Ga) 2.78 -2.33 2.86 2.69 3.01 0.79", "O 137 (InGa3) 2.80 -2.62 -3.58 -3.43 -3.68 0.41", "O 156 (In2Zn) 2.81 5.31 5.15 4.68 5.43 0.62", "O 115 (In3) 2.90 4.50 5.21 4.75 5.53 0.23", "O 150 (In2Zn, was In3Zn) 3.00 2.30 3.04 2.91 -3.16 0.98", "O 77 (InGaZn2) 3.04 -2.22 -2.67 -2.61 -2.76 0.56", "In 29 (5 O) 3.07 -246 -224 -221 -236 0.71", "O 127 (In3) 3.11 5.31 5.43 4.96 5.76 0.26", "In 26 (5 O) 3.19 -198 86 85 91 0.70", "Ga 40 (4 O) 3.26 -9.6 9.0 9.0 9.4 0.44", "O 99 (In2GaZn) 3.39 2.17 2.04 -1.83 2.25 0.93", "O 80 (In2Ga) 3.45 4.88 5.15 4.77 5.41 0.37", "Zn 50 (4 O, was 5 O) 3.50 10.0 -13.6 -13.8 -14.2 0.93", "In 30 (5 O, was 6 O) 3.54 -304 277 274 290 0.68", "O 74 (InGaZn, was In2GaZn) 3.54 -2.68 2.93 2.85 3.04 0.80", "O 152 (GaZn2) 3.63 4.63 4.92 4.54 5.12 0.68", "In 18 (6 O) 3.68 -295 265 262 282 0.84", "In 10 (6 O) 3.83 252 -284 -283 -300 0.69", "O 111 (Ga4, was Ga3) 3.86 3.70 -2.91 -2.77 -3.01 0.62", "Ga 39 (4 O) 3.92 17.0 17.3 17.4 18.3 0.89", "Ga 46 (5 O) 3.96 -23.9 -20.5 -20.6 -21.4 0.81"]}, "run_times": ["r²SCAN ground state, with core levels and field gradients, in VASP, 2 runs (168 atoms): 493 to 910 s each on 16 vCPUs (AMD EPYC, Intel Xeon).", "LAK ground state, with core levels and field gradients, in VASP (168 atoms): 910 s on 16 vCPUs (AMD EPYC).", "HSE06 ground state, with core levels and field gradients, in VASP (168 atoms): 3,495 s on 16 vCPUs (AMD EPYC)."]}